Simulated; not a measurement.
{"title": "A matched pair for the selective deposition of B-doped Si or SiGe: B₂H₆, with no inhibitor, on bare Si and on Si₂N₂O", "precursor": "B₂H₆ [diborane]", "series": ["Selective deposition: each precursor, with no inhibitor, on two surfaces. The first is bare Si(100), with buckled dimers (p(2×2)), and the second is amorphous Si₂N₂O with 1.7 NH₂, 3.4 OH and 3.4 NH per nm²", "Selective deposition: B₂H₆ [diborane], with no inhibitor, on two surfaces. The first is bare Si(100), with buckled dimers (p(2×2)), and the second is each member in turn"], "method": "Plane-wave PAW DFT, on periodic slabs. Learned potentials quenched any glass and proposed the poses and paths, and r²SCAN+rVV10 refined the lowest, so it gives the structures, bond lengths and charges. The other functionals' energies are single points on those structures, with hybrids only where the slab has a gap. A lower pose or path may exist, and only a few sorts of first reaction were searched.", "known_errors": "Such calculations failed our test of whether they predict a measured selectivity. A kinetic rule, which we fixed beforehand, turned their energies into a call of growth on one surface, on the other, or with no selectivity. It was right for 22 of 50 published cases (44%), where always saying “no selectivity” is right for 25. Of the 25 selective cases it got 6 and had 3 backwards, and it called 9 of the other 25 selective. Where all the functionals agreed it was right for 19 of 38. On 24 further cases it got 11, as does that same guess. This tests the slabs, the energies and that rule together, and says nothing of any one energy's accuracy. The simpler comparisons of rates that are given here weren't tested themselves, and neither they nor the methods' agreement should be read as a forecast of whether or where a film grows. Each surface is one small, ideal patch, which is taken to stay as it is. A rate is that of the most reactive site that was found, however scarce, so a face with few such sites can seem as reactive as one with many. Steps, grain boundaries, dirt, later reactions, the precursor's decomposition in the gas and the growth of nuclei are left out, so a ratio of first steps' rates isn't a film's selectivity. This method's transition states missed our check against measurements: r²SCAN+rVV10 put 18 of 19, mostly of small molecules on silicon and metals, lower against the gas than experiments do, and was off by 0.38 eV on average (76% of their mean size, or 3.7 decades in a rate at 250 °C), and rev-vdW-DF2 by 0.30 eV (59%). A second check judged r²SCAN+rVV10's mean errors by pass marks that we fixed beforehand. Its measurements are mostly of small molecules, and its desorptions mostly of weakly bound ones, near 200 K. The 55 free-energy barriers to desorption from metals were 22% off, mostly too high, which passes, but is no better than guessing one value for all (rev-vdW-DF2 was 30% off, mostly too low, and misses). Without Au and Ag r²SCAN+rVV10's error is 32%, which would miss. The 31 on bare oxides and graphite were 18% off, which passes (rev-vdW-DF2 was 29% off, and misses). The 20 prefactors of desorption were 1.5 decades off, mostly too high, which only just passes, but is no better than guessing one value for all. The 16 free-energy barriers to a first reaction on metals were 26% off, mostly too low, which misses (rev-vdW-DF2 was 26% off, mostly too low, and misses). The 14 free-energy barriers to a layer's decomposition on metals were 51% off, mostly too high, which misses, and is no better than guessing one value for all (rev-vdW-DF2 was 50% off, and misses). The worst was four times too high, in a perfect layer that left its fragments no free site, and 3 more layers gave no value. The 10 chances that a precursor reacts at a collision were 4.2 decades off, too high in 8, which misses, and is no better than guessing one value for all (rev-vdW-DF2 was 4.0 decades off, too high in 8, and misses). About half of those references are our estimates from the dose that saturates a face, whereas the calculation is for its best site. The 12 chances that H₂ or CH₄ reacts at a collision with a metal were 1.6 decades off, too high in 12, which passes (rev-vdW-DF2 was 1.0 decades off, too high in 10, and passes). The 43 full layers' densities were 27% off, which misses. On metals the outcome was right for 42 of 43 molecules that react on heating, and 18 of 27 that leave whole, which misses. Another 5 of its slowest cases hadn't ended. No rate was checked for a precursor of Mo, Ru or Hf, on a native oxide, or for any precursor on a layer. The Si₂N₂O slab isn't in its lowest form. The values here count from the slab as it was prepared, unless they say otherwise.", "definitions": "Energies are electronic ones, in eV, with no zero-point term. A binding energy, a top and a reaction energy count from the surface and the molecule apart, and are negative where they lie lower. A reaction's top is its highest saddle, or what stands in for one, and its products may lie higher still. Its barrier is that top above the whole molecule's bound state, as it's given. No barrier was searched between that state and the gas or a path's start, so the desorption barrier is taken as the binding's size. A reaction's values are those of the site where its path was followed, and its product may lie lower at another. A table of the fastest reaction's rates takes each method's own fastest at each temperature. A star marks what is bound to the surface, and ·H a molecule or ligand that has taken up a hydrogen.", "rates": {"about": "Rates are by transition-state theory, from each named method's energies on r²SCAN+rVV10's structures, with a value for each temperature. The spread is the range of the methods' logarithms. rev-vdW-DF2 and optB88-vdW are close kin, so their agreement shows little. Gases are ideal, with their translation, rigid rotation, symmetry number and spin. Calculated vibrations are r²SCAN+rVV10's harmonic ones, of the whole molecule and of the surface's light atoms that it engages. A small imaginary one counts as real, and any under 50 cm⁻¹ is raised to that. Estimated vibrations come from a rule of ours, which turns a gas's rigid motions into soft vibrations and is fitted to calculated ones, so their prefactors are only typical ones. On 919 calculated states, most of them outside that fit, it misses the free energy's thermal part by 12% on average (about 13-fold in a rate at 280 °C), and by far more with bulky ligands, so it's shifted to match a like calculated state where there is one. Every site is taken to cover 0.2 nm², to match the calculated one, to ignore its neighbours and to trap each molecule that strikes it while it's empty. Desorption follows from that by detailed balance. “At once” marks a constant over kT/h, about 10¹³ s⁻¹, where this theory fails and no spread is given. A reaction's rate is how fast an unreacted site is converted for good, if that were its only reaction. A product can fall back until its by-product leaves, or until a further step uses it up, which is assumed to take a second. Only the time that a site spends unreacted is counted, so a rate can exceed that step's. The rate includes the wait for a molecule, so it can't exceed the collisions, and methods that all reach that limit may still differ on the barrier. Tunnelling, other conformers and a weakly bound molecule's free gliding are left out, so the spread isn't the whole error. These are single steps on an ideal face, and not rates of growth.", "celsius": [400, 500, 600], "pressures_Pa": {"precursor": 10}}, "surfaces": {"bare Si": {"is": "bare Si(100), with buckled dimers (p(2×2))", "note": "The p(2×2) buckling stands in for the real face's closely related c(4×2).", "slab's_band_edges_from_the_vacuum_eV": {"r²SCAN+rVV10": {"highest_filled": -5.35, "lowest_empty": -4.9}, "HSE06-D3(BJ)": {"highest_filled": -5.51, "lowest_empty": -4.7}}}, "Si₂N₂O": {"is": "amorphous Si₂N₂O with 1.7 NH₂, 3.4 OH and 3.4 NH per nm²", "note": "This is one patch of 1.2 nm² of one glass, whose sites differ from each other and from other patches'. Its top has tetrahedra that share an edge, which may be unusually reactive.", "slab's_band_edges_from_the_vacuum_eV": {"r²SCAN+rVV10": {"highest_filled": -5.58, "lowest_empty": -1.13}, "HSE06-D3(BJ)": {"highest_filled": -6.24, "lowest_empty": -1.03}}}}, "precursor_on_the_clean_surfaces": {"bare Si": {"cell": "1.18 nm², 72 atoms before the gas, 2×2 k-points and 510 eV", "doubts": ["Scissions were searched for within a row of dimers. One across the trough between two rows is given only if a pose fell that way, and its top might be lower, as one molecule's was by 0.25 eV."], "whole_molecule": {"held_by": "one of its H, which bridges to the face's Si", "shortest_distances_Å": {"its H to the face's Si": 1.87}, "its_most_stretched_bond": "B–H, by 4%", "binding_energy_eV": {"r²SCAN+rVV10": -0.42, "rev-vdW-DF2": -0.39, "optB88-vdW": -0.44, "HSE06-D3(BJ)": -0.5, "spread": "0.11 eV (26%)"}, "vibrations": "calculated", "desorption": {"log10_prefactor_per_second_at_500_C": 15.0, "log10_rate_constant_per_second": {"r²SCAN+rVV10": [12.8, 13.1, "at once"], "rev-vdW-DF2": [13.0, "at once", "at once"], "optB88-vdW": [12.7, 13.0, 13.2], "HSE06-D3(BJ)": [12.3, 12.6, 12.9], "spread": [0.7, null, null]}}}, "fastest_reaction_by_r²SCAN+rVV10_at_500_C": {"equation": "B₂H₆ → B₂H₅* + H*", "doubts": ["Some of these results are doubtful; see the notes after them."], "sort": "scission of its B–H bond", "lengths_at_its_top_Å": {"B–H, parting": 1.3, "B–Si, forming": 2.82}, "barrier_eV": {"r²SCAN+rVV10": 0.04, "rev-vdW-DF2": 0.05, "optB88-vdW": 0.07, "HSE06-D3(BJ)": 0.04, "spread": "0.03 eV"}, "top_eV": {"r²SCAN+rVV10": -0.38, "rev-vdW-DF2": -0.34, "optB88-vdW": -0.37, "HSE06-D3(BJ)": -0.46, "spread": "0.12 eV (32%)"}, "reaction_energy_eV": {"r²SCAN+rVV10": -1.95, "rev-vdW-DF2": -1.55, "optB88-vdW": -1.66, "HSE06-D3(BJ)": -1.91, "spread": "0.40 eV (21%)"}, "vibrations": "calculated", "log10_prefactor_per_second_at_500_C": 11.7, "notes_on_the_results": {"doubts": ["By r²SCAN+rVV10 at 500 °C its product mostly falls back, so its rate rests on the assumed further step, and would be higher if that is quicker.", "Its reaction energy is that of a lower form of the product, to which no way was calculated."]}}}, "Si₂N₂O": {"cell": "1.18 nm², 115 atoms before the gas, 1×1 k-points and 540 eV", "whole_molecule": {"held_by": "no bond or hydrogen bond, going by distances", "shortest_distances_Å": {"its B to the face's H": 2.68}, "bader_charge_of_the_bound_molecule_e": -0.01, "binding_energy_eV": {"r²SCAN+rVV10": -0.38, "rev-vdW-DF2": -0.35, "optB88-vdW": -0.45, "HSE06-D3(BJ)": -0.41, "ωB97M-V": -0.42, "spread": "0.10 eV (26%)"}, "vibrations": "calculated", "desorption": {"log10_prefactor_per_second_at_500_C": 14.5, "log10_rate_constant_per_second": {"r²SCAN+rVV10": [12.8, 13.0, 13.2], "rev-vdW-DF2": [13.1, "at once", "at once"], "optB88-vdW": [12.3, 12.6, 12.8], "HSE06-D3(BJ)": [12.6, 12.8, 13.0], "ωB97M-V": [12.6, 12.8, 13.0], "spread": [0.8, null, null]}}}, "fastest_reaction_by_r²SCAN+rVV10_at_500_C": {"equation": "O–H* + B₂H₆ → O–BH₂* + BH₃* + H₂, with further changes of bonds", "doubts": ["Some of these results are doubtful; see the notes after them."], "sort": "exchange of its H with the face's O–H", "lengths_at_its_top_Å": {"O–H, parting": 1.0, "B–H, parting": 1.65, "H–H, forming": 1.96, "B–O, forming": 1.68}, "barrier_eV": {"r²SCAN+rVV10": 0.84, "rev-vdW-DF2": 0.79, "optB88-vdW": 0.85, "HSE06-D3(BJ)": 0.86, "ωB97M-V": 0.95, "spread": "0.16 eV (19%)"}, "top_eV": {"r²SCAN+rVV10": 0.46, "rev-vdW-DF2": 0.45, "optB88-vdW": 0.4, "HSE06-D3(BJ)": 0.45, "ωB97M-V": 0.53, "spread": "0.13 eV (28%)"}, "reaction_energy_with_the_by_product_in_the_gas_eV": {"r²SCAN+rVV10": -0.33, "rev-vdW-DF2": -0.42, "optB88-vdW": -0.6, "HSE06-D3(BJ)": -0.27, "ωB97M-V": -0.46, "spread": "0.33 eV (100%)"}, "desorption_barrier_of_the_by_product_eV": "The products lie under 0.1 eV higher apart than where the path ended, which may be a strained state.", "vibrations": "calculated", "log10_prefactor_per_second_at_500_C": 11.5, "notes_on_the_results": {"doubts": ["Another proposed path, which might be lower, came to nothing in DFT.", "Bonds other than its own changed too, and the energies include that."]}}, "other_reactions": [{"equation": "N–H* + B₂H₆ → N–B₂H₅* + H₂", "r²SCAN+rVV10": {"top_eV": 0.99, "reaction_energy_with_the_by_product_in_the_gas_eV": -0.66}, "notes_on_the_results": {"doubts": ["A path with a saddle 0.12 eV lower was passed over, for its poorer product or its other stages."]}}]}}, "comparison": {"about": "These are calculated steps on ideal slabs, and no forecast of whether or where a film grows, even where the methods agree. A rule that we built on such steps called 22 of 50 published cases of selective deposition rightly (44%), where always saying “no selectivity” gets 25. What follows comes from the same states as the rates above. The precursor's uptake is how often an empty site gains it for at least a second. Where the bound molecule stays that long, every collision is assumed to count, less any that a calculated saddle before that state turns back. Otherwise it's the collisions times the chance of its likeliest reaction that leaves its central atom there. It has a range where a product can fall back or carry that atom off, or where the whole molecule, if it ignored its neighbours, would fill most sites but leaves within a second, as the further step that uses that state up takes a second or no time. Where r²SCAN+rVV10 has a by-product leave within that second, its calculated exit is the further step, and gives no range.", "log10_of_the_precursor's_uptake_on_bare Si_over_that_on_Si₂N₂O": {"r²SCAN+rVV10": [5.4, "3.1 to 5.2", "1.3 to 4.6"], "rev-vdW-DF2": ["2.4 to 5.7", "0.5 to 4.9", "-1.0 to 4.3"], "optB88-vdW": ["2.9 to 5.5", "0.9 to 4.8", "-0.7 to 4.2"], "HSE06-D3(BJ)": ["5.1 to 6.5", "2.8 to 5.6", "1.0 to 5.0"], "spread": [3.0, 2.6, 2.3]}, "at_500_C": "By r²SCAN+rVV10, on bare Si the precursor is taken up by reacting (B₂H₆ → B₂H₅* + H*), at about 10^1 s⁻¹, or at about 10^3 s⁻¹ if that product, which can fall back, is used up at once. On bare Si that reaction may have an easier way than the one that is given, so the rate may be too low. On Si₂N₂O the precursor is taken up by reacting (O–H* + B₂H₆ → O–BH₂* + BH₃* + H₂, with further changes of bonds), at about 10^-2 s⁻¹. On Si₂N₂O that reaction may have an easier way than the one that is given, so the rate may be too low. Its calculated uptake is at least tenfold faster on bare Si by r²SCAN+rVV10 and HSE06-D3(BJ), but left undecided between the two by rev-vdW-DF2 and optB88-vdW."}, "run_times": {"about": "Measured hours of all the calculations that this pair draws on, most of which other records share. A card is a GPU.", "programs": ["dft", "dft", "PET-MAD-S 1.6.0", "simple-dftd3 1.7"], "r²SCAN+rVV10": {"core_hours": 146.25}, "rev-vdW-DF2": {"core_hours": 8.13}, "optB88-vdW": {"core_hours": 11.96}, "HSE06-D3(BJ)": {"core_hours": 27.52}, "ωB97M-V": {"core_hours": 53.2, "card_hours": 0.01}, "searches, and other runs": {"core_hours": 92.39, "card_hours": 0.14}}}